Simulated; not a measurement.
{"formula": "BaAg2PdF6", "space_group": "C2/m", "property": "point defect", "of": {"defect": "interstitial H"}, "method": {"name": "r²SCAN supercell at one k-point, searched from several starting structures in PBEsol, relaxed in VASP, given its energies by single points in our DFT code, corrected for its size, and set against HSE06's band edges", "program": "VASP 6.6.1 for the supercells' structures, with our DFT code for their energies, our DFT code for the band edges and the permittivity, and pydefect 0.10.1 for the correction", "known_error": "This sort of defect wasn't checked systematically, but donors' levels deeper than 0.1 eV were 0.4 eV from measured ones on average, and anion vacancies' 0.6 eV; formation energies were 0.5 eV off for Schottky and Frenkel pairs, nearly all in halides, and a like calculation of neutral oxygen vacancies was 0.8 eV off. All those tests but the oxygen vacancies' had VASP's energies for the supercells, and not our DFT code's. The cells weren't relaxed again in our DFT code, which would usually change the energies only slightly."}, "notes": ["Charges from +1 to −1 were calculated, in a supercell of 60 atoms whose images lie 9.9 Å apart. There, at one mean-value k-point, away from Γ, VASP relaxed 13 defect structures with PBEsol, and then, with r²SCAN, the best at each charge that the defect held. A relaxation stops, often at its first step in the second functional, once it is predicted to gain under 4 meV more in the first or 8 meV in the second, and that gain is counted. One that runs out of steps may have up to 50 meV left. The size correction (after Kumagai and Oba) uses a static permittivity of 6.7 to 9.4 by axis.", "The remaining notes are on the crystal's structure and ground state.", "r²SCAN puts Cu's and Ag's filled d levels too high, so such a compound's gap is typically 1 to 2 eV too narrow, and can close."], "caution": "Some of these results are doubtful; see the notes after them.", "values": {"host_band_gap_eV": 3.29, "stable_charges": [1, 0, -1], "transition_levels": [{"charges": "+1/0", "above_valence_band_eV": 1.9, "below_conduction_band_eV": 1.39}, {"charges": "0/-1", "above_valence_band_eV": 2.85, "below_conduction_band_eV": 0.44}], "formation_energy_with_fermi_level_at_valence_band_top_eV": {"+1": -0.68, "0": 1.23, "-1": 4.08}, "formation_energy_with_fermi_level_in_mid_gap_eV": 0.97, "growth_for_these_energies": {"favours_the_defect": "most", "chemical_potentials_from_elements_at_0_K_eV": {"H": -1.61}, "in_equilibrium_with": ["the phases into which the crystal would decompose, in its place", "solid AgF from our own calculations", "solid Ag₂PdF₄ (structure by analogy)", "solid Ba₂PdF₆ from the Materials Project", "solid Ag₅F₄ from our own calculations", "solid BaHF₃ (structure by analogy)"]}, "unpaired_electrons": {"+1": 0, "0": 1, "-1": 0}}, "structure": {"cell": {"a": 9.145, "b": 5.772, "c": 6.689, "beta": 114.13}, "sites": [["Ag", "4i", 0.213, 0, 0.6998], ["Ba", "2a", 0, 0, 0], ["Pd", "2d", 0, 0.5, 0.5], ["F", "4e", 0.25, 0.25, 0], ["F", "8j", 0.0815, 0.2552, 0.3659]], "relaxed_in": "r²SCAN", "starting_structure": "a calculated one from the Alexandria database"}, "ground_state": {"method": "r²SCAN", "program": "our DFT code", "energy_above_hull_meV_per_atom": 66, "magnetic_order": "none"}, "notes_on_the_results": {"notes": ["Aligned by the mean electrostatic potential, HSE06's valence-band top lies 0.98 eV below r²SCAN's, and its conduction-band bottom 0.90 eV above r²SCAN's, whose gap is 1.41 eV with the supercell's settings. Unless it is said below, a deep level stays put while those edges move, so its depth changes by that edge's shift.", "The formation energies and levels are from single points in our DFT code with r²SCAN, at the same k-point, on the structures that VASP relaxed: the perfect cell's and the defect's at charges of +1, 0 and −1. The elements' energies are our DFT code's too, as the chemical potentials are. The structures, the spins, the orbitals that decide which states count and the relaxation that follows a capture are VASP's. So are r²SCAN's own gap and band edges above, and the energy by which the perfect crystal traps a carrier, which therefore compares only roughly with the energies here.", "At a charge of +1, it has 2 F at 1.12 to 1.15 Å. At a charge of 0, with one unpaired electron and 83% of the atoms' spin on one Pd, it has 2 F at 1.14 Å. At a charge of −1, it has 1 Pd at 1.54 Å, and one F atom has moved 1.7 Å off its site.", "These energies put the crystal 66 meV per atom above its competing phases of other formulas, so it is taken as level with them, which narrows the chemical potentials' range or fixes them. From H₂ gas at 1000 K and 1 bar, whatever else that would form, H⁺ costs −1.58 eV with the Fermi level at the valence-band top.", "At a charge of 0 the defect can capture a hole from the valence-band top, which frees 1.90 eV. Its luminescence isn't settled, since with the atoms held the charge of +1 didn't stay on the defect, so these numbers are only for information. The atoms then move, by 5.2 amu^½ Å in mass-weighted distance, and give 1.45 eV to phonons, so the emission peaks at 0.45 eV. Of that relaxation, 0.26 eV is the correction for the cell's size, mostly for the ions' polarisation beyond it. The motion and its forces are only those within the cell. By the forces that set off that motion, the phonons' mean energy is 32 meV, and so the Huang–Rhys factor is 46. That makes the band 0.51 eV wide at half its height in the cold, and 0.68 eV at 300 K. The two states' parabolas cross 0.03 eV up, which is the classical barrier to capture without light. Any error in HSE06's gap passes into these energies.", "F₂ and H₂ are taken as no richer than at 1000 K and 1 bar, and all else is at 0 K. Steam and hydrogen's other gaseous compounds are counted only as solids at 0 K, so in a crystal that hydrogen reduces easily the true formation energy is higher. With the Fermi level less than 0.68 eV above the valence-band top its energy is below zero, so it would form until it had pushed the Fermi level back. No growth is in equilibrium with so unstable a crystal. Its own atoms' chemical potentials are on average 0.07 eV higher than those that are used, and one element's may be many times that, which would shift the formation energies, but not the levels.", "The level (0/−1) lies inside r²SCAN's own conduction band, and would leave the gap if it moved with that edge to HSE06's. By this method, the last electron at a charge of −1 is bound hardly more deeply, if at all, than one that traps itself in the perfect crystal, which gains perhaps 1.06 eV with its self-interaction avoided. So it may belong or pass to the host, and that charge may not be stable. Only its likeliest places were calculated, so a lower one may have been missed. Only the nearest neighbours are listed, so longer bonds may be left out. In such a compound of Pd, HSE06's gap may be too wide as well as too narrow, and the levels' depths err with it. The edges' error also passes into the formation energies of charged states, and of those with a shallow or localised carrier."]}, "run_times": {"this_property": ["Our DFT code, r²SCAN single point (10 atoms, 60 k-points): 12 s on 4 vCPUs (Intel Xeon).", "Our DFT code, HSE06 single point with band energies (10 atoms, 60 k-points, bands at 3 k-points): 2.1 min on 16 vCPUs (Intel Xeon).", "Our DFT code, r²SCAN single point with band energies (10 atoms, 144 k-points, bands at 4 k-points): 13 s on 4 vCPUs (Intel Xeon).", "Our DFT code, r²SCAN DFPT Γ-point phonons, permittivity and Born charges with their ground state (10 atoms, 96 k-points, further k-points of its own for the field's response): 77 s on 16 vCPUs (Intel Xeon).", "pydefect, finite-size charge corrections, 15 runs: 2 to 3 s each on 4 vCPUs, summing to 38 s.", "Our DFT code, r²SCAN single point, 4 runs (1 k-point): from 63 s (60 atoms) to 2.2 min (61 atoms, spin-polarised) on 4 vCPUs (Intel Xeon), summing to 5.7 min.", "Its runs, timed or not, include those on the perfect crystal, and any on an element, but not those behind its hull of competing phases."]}}